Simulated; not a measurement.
{"formula": "CaAgCu2F8", "space_group": "I-4", "property": "lattice thermal conductivity", "of": {"temperature_K": 300}, "method": {"name": "harmonic phonons by finite displacements in r²SCAN", "program": "Our DFT code for the forces and phonopy 4.13 for the interpolation, with our own scripts for the force constants and sums", "known_error": "In our tests of r²SCAN, 11 of 136 crystals with a measured structure had an imaginary mode, and in 7 crystals whose lowest mode was at 20i to 73i cm⁻¹, VASP's lay within 9 cm⁻¹ of it."}, "notes": ["The remaining notes are on the crystal's structure and ground state.", "r²SCAN can choose the wrong magnetic order, or give one to a crystal that really has none."], "caution": "Some of these results are doubtful; see the notes after them.", "structure": {"cell": {"a": 5.407, "c": 10.424}, "sites": [["Ag", "2a", 0, 0, 0], ["Ca", "2c", 0, 0.5, 0.25], ["Cu", "2b", 0, 0, 0.5], ["Cu", "2d", 0, 0.5, 0.75], ["F", "8g", 0.1559, 0.2993, 0.4567], ["F", "8g", 0.1561, 0.7957, 0.7958]], "relaxed_in": "r²SCAN", "starting_structure": "a calculated one from the Alexandria database"}, "values": {"conductivity_W_per_m_K": null}, "ground_state": {"method": "r²SCAN", "program": "our DFT code", "energy_above_hull_meV_per_atom": 106, "magnetic_order": "ferrimagnetic"}, "notes_on_the_results": {"notes": ["No conductivity was calculated, since the Boltzmann equation needs every phonon to be real.", "With so small a gap the electrons are smeared by 0.15 eV, as a metal's are, which can put some of them across it.", "There are imaginary modes at 4 of the 4 wavevectors that were calculated. The lowest calculated mode is 73i cm⁻¹ at Γ. It has 57% of its kinetic energy on Ag and 32% on F, and moves the atoms mostly along c. Ag moves furthest. So the crystal would distort at 0 K, unless zero-point motion prevents it. Heat can make such a structure stable, which harmonic phonons can't show.", "The remaining notes are on the crystal's structure and ground state.", "Without a U, the gap in r²SCAN of a compound with moments on an open d shell can be several times too narrow."]}, "run_times": {"this_property": ["Our DFT code, r²SCAN single point, 85 runs (spin-polarised): from 33 s (12 atoms, 8×8×8 k-mesh) to 4.4 min (24 atoms, 256 k-points) on 16 vCPUs (Intel Xeon), summing to 3.5 h.", "phonopy, phonon spectrum and thermal properties from given force constants (12 atoms): 4 s on 4 vCPUs (Intel Xeon).", "phonopy, phonon density of states from given force constants (12 atoms): 2 s on 4 vCPUs (Intel Xeon).", "Together these used 56 vCPU-hours."]}}